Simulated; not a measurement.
{"formula": "LiBa3IrO6", "space_group": "C2/c", "property": "Mössbauer parameters", "of": {"nucleus": "193Ir"}, "method": {"name": "r²SCAN", "program": "dft", "known_error": "These runs use the DFT code's usual PAW data, as the ground state did."}, "notes": ["The hyperfine field rests on the calculated magnetic order, leaves out its orbital and dipolar parts, which can be as large, and isn't given as a value. It has hardly been tested at this nucleus, and may be several times off.", "Spin–orbit coupling is left out, which can move the gradients at and beside Ir. In our tests it moved some heavy elements' by next to nothing, and Bi's in Bi₂Se₃ by over half.", "The gradients are those of the magnetic state, whose order, uneven filling of the orbitals or slight distortion can give a site a gradient or an asymmetry that the structure's symmetry forbids.", "The gradient at Ir depends on how its open d shell is filled, which spin–orbit coupling, left out here, can change. In our tests on four salts of Fe with nearly degenerate d orbitals, the splittings were mostly 1.6 to 3 times too large.", "The remaining notes are on the crystal's structure and ground state.", "The magnetic orders were compared without spin–orbit coupling, which is strong on Ir, and can change which is lowest.", "r²SCAN can choose the wrong magnetic order, or give one to a crystal that really has none."], "caution": "The crystal's structure or ground state is in some doubt; see the notes after the results.", "structure": {"cell": {"a": 9.511, "b": 10.145, "c": 7.099, "beta": 93.5}, "sites": [["Li", "4e", 0, 0.7359, 0.25], ["Ba", "4e", 0, 0.3941, 0.25], ["Ba", "8f", 0.1834, 0.0721, 0.3971], ["Ir", "4c", 0.25, 0.25, 0], ["O", "8f", 0.0788, 0.1591, 0.0552], ["O", "8f", 0.1312, 0.4051, 0.9096], ["O", "8f", 0.2205, 0.1845, 0.7305]], "relaxed_in": "r²SCAN", "starting_structure": "a calculated one from the Open Quantum Materials Database"}, "values": {"sites": {"Ir": {"isomer_shift_mm_per_s": 0.03, "quadrupole_splitting_mm_per_s": 3.06, "Vzz_1e21_V_per_m2": 19.7, "asymmetry": 0.19, "Vzz_axis": "towards a neighbouring O", "contact_hyperfine_field_T": null}}}, "ground_state": {"method": "r²SCAN", "program": "dft", "energy_above_hull_meV_per_atom": 0, "magnetic_order": "antiferromagnetic", "kind_of_order_is_decided_in_this_method": false}, "notes_on_the_results": {"notes": ["The parameters are for atoms at rest. Velocities are for the γ ray of 73 keV. The splitting has the sign of eQVzz, for the ground level's tabulated quadrupole moment Q of +751 mb (Stone, IAEA, INDC(NDS)-0833, 2021).", "At Ir the calculation gives a contact hyperfine field of size 60.1 T.", "By Löwdin's projections in the DFT code, Ir's d orbitals hold 6.80 electrons, and dxy + dx²−y² − (dxz + dyz)/2 − dz² is +0.49, with z along the axis of Vzz. These counts move charge from anions to cations, so they compare only between sites with like neighbours, and to about 0.03 electron. A positive imbalance makes Vzz more positive, but uneven p orbitals, which aren't counted, often outweigh it.", "The isomer shift is against Ir metal, from the density at the nucleus by a straight line that is fitted to the measured shifts of 7 sites. So few sites make the known error itself unsure, and five of them are complex ions, which we calculated in salts of our own choice.", "The remaining notes are on the crystal's structure and ground state.", "The crystal's relaxation began in space group R-3c with 22 atoms in the primitive cell, and didn't keep that symmetry.", "Against the structure on which the magnetic orders were first compared, the lowest one's relaxation strains the crystal by up to 1.7% and shifts atoms by up to 0.14 Å.", "Without a U, the gap in r²SCAN of a compound with moments on an open d shell can be several times too narrow.", "By the formula's charges, its Ir has four 5d electrons, and in an octahedron spin–orbit coupling usually leaves such an ion with no moment (J = 0). So the real crystal may well have no moments on Ir, and no order of them. In our tests K₂OsBr₆ and Ba₂YIrO₆ kept their moments even with the coupling, though both are really non-magnetic (Warzanowski et al., doi:10.1103/PhysRevB.108.125120, 2023; and Hammerath et al., arXiv:1707.06027, 2017).", "We don't give the band gap with spin–orbit coupling, which is in doubt."]}, "run_times": {"this_property": ["r²SCAN single point with electric field gradients (44 atoms, 64 k-points, spin-polarised): 42 s on 16 vCPUs (Intel Xeon).", "r²SCAN single point (44 atoms, 64 k-points, spin-polarised): 3.3 min on 16 vCPUs (Intel Xeon).", "Together these used 63 vCPU-minutes."]}}